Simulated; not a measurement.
{"formula": "FeCo3", "space_group": "P4/mmm", "property": "surface energy and work function", "of": {"face": "(1 0 2)", "termination": "FeCo3, with FeCo3 at 2.04 Å beneath it as cut"}, "method": {"name": "r²SCAN on a slab", "program": "dft", "known_error": "In our r²SCAN tests on four faces of Fe and Ni, work functions were 0.25 to 1.0 eV too low, and Fe's mean surface energy matched measurement; other magnets' are untested."}, "notes": ["The slab was started in the crystal's magnetic order, and no other was tried at the face.", "The surface stress is rough: in our test on one face of a metal, it went from 0.8 to 1.9 N/m with the mesh and the thickness.", "The moments are sizes, for each element's outermost atoms, however deep those lie. Each is within a sphere whose radius is about 0.4 of its atom's shortest bond, so a change in that bond at the face changes the value by that alone.", "The cut breaks 32.2 Co–Co (2.46 to 2.47 Å), 18.4 Fe–Co (2.58 Å) and 4.6 Fe–Fe (2.47 Å) bonds per nm², for the two new faces together.", "The slab is bare and stoichiometric. A learned potential (PET-OMat) chose its cut and starting positions, from which r²SCAN relaxed it. A reconstruction may have been missed, and no other thickness was tried.", "The remaining notes are on the crystal's structure and ground state.", "r²SCAN puts the magnetic metals Cr, Fe and Co too low in energy beside many of their compounds, so one that has been made can seem unstable, most of all where that element is among its competing phases.", "r²SCAN can give a metal moments that are too large, or that the real one lacks, and can choose the wrong order."], "caution": "The crystal's structure or ground state is in some doubt; see the notes after the results.", "values": {"surface_energy_J_per_m2": 2.46, "work_function_eV": 5.07, "tensile_surface_stress_averaged_over_directions_N_per_m": 3.0, "outer_atoms_move_out_from_slab_middle_A": {"Co": -0.06, "Fe": 0.03}, "moment_within_spheres_of_topmost_atoms_μB": {"Co": 1.98, "Fe": 3.07}, "their_moment_within_spheres_in_the_crystal_μB": {"Co": 1.92, "Fe": 2.9}}, "structure": {"cell": {"a": 2.473, "c": 7.252}, "sites": [["Fe", "1a", 0, 0, 0], ["Co", "1b", 0, 0, 0.5], ["Co", "2h", 0.5, 0.5, 0.261]], "relaxed_in": "r²SCAN", "starting_structure": "a calculated one from the Materials Project", "slab": {"atoms": 24, "thickness_A": 12.3, "surface_cell": {"a": 2.47, "b": 8.78, "gamma": 90.0}}}, "ground_state": {"method": "r²SCAN", "program": "dft", "energy_above_hull_meV_per_atom": 110, "magnetic_order": "ferromagnetic"}, "notes_on_the_results": {"notes": ["The remaining notes are on the crystal's structure and ground state.", "Another structure of this formula, one from the Materials Project in space group Pm-3m, lies 14 meV per atom below the crystal."]}, "run_times": {"this_property": ["The learned potential PET-OMat, first guess at the structure, which DFT may not use (4 atoms): 11 s on 4 vCPUs (Intel Xeon).", "The learned potential PET-OMat, screening and relaxations of candidate slabs, 3 runs (at most 96 atoms): from 16 s (1 face) to 1.7 min (14 faces) on 16 vCPUs (AMD EPYC), summing to 2.5 min.", "r²SCAN relaxation in a fixed cell, 5 runs (spin-polarised, cell with vacuum): from 19 s (8 atoms, 225 k-points, 6 steps) to 1.8 min (40 atoms, 45 k-points, 5 steps) on 16 vCPUs (AMD EPYC), summing to 5.0 min.", "r²SCAN single point, 4 runs (spin-polarised): from 34 s (8 atoms, 2,376 k-points) to 1.9 min (40 atoms, 88 k-points, cell with vacuum) on 16 vCPUs (AMD EPYC), summing to 5.7 min.", "r²SCAN single point, 5 runs (spin-polarised): from 32 s (4 atoms, 4,356 k-points) to 98 s (4 atoms, 4,928 k-points) on 4 vCPUs (AMD EPYC), summing to 5.2 min.", "Together these used 3.9 vCPU-hours.", "These runs were for 5 cuts of its faces together."]}}